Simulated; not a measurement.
{"formula": "ReBr3", "space_group": "R-3m", "property": "refractive index and optical absorption", "method": {"name": "r²SCAN+rVV10 by independent particles, moved to HSE06's gap, without excitons, local fields, phonons or spin–orbit coupling", "program": "our DFT code", "known_error": "In our tests on 54 crystals with direct gaps over 1.2 eV, it missed the refractive index measured below the gap by 3% on average, while Abbe numbers were about a quarter too high, and absorption near the edge was often only half the measured."}, "notes": ["Local fields would lower the index and the absorption most for light polarised perpendicular to its layers. In our tests on four layered semiconductors, that index less the one within the layers was 0.2 to 0.6 too high, so a large birefringence may be half the real one, and a small one many times too small or of the wrong sign. If p, d or f levels of Re form a band edge, spin–orbit coupling mixes them, which can brighten a weak or forbidden transition, though not one that parity forbids, and can shrink the spread between polarisations.", "The onsets share the error of HSE06's gap. We have no test on such crystals, and in our tests on other compounds of early transition metals HSE06 was usually wider than the measured gap, mostly an edge of absorption, by 0.4 to 1.0 eV.", "Coordinates of k are in the reciprocal axes of the conventional cell."], "caution": "Some of these results are doubtful; see the notes after them.", "values": {"refractive_index_at_long_wavelengths": 2.6, "electronic_permittivity": 6.74, "refractive_index_at_589_nm": 2.46, "refractive_index_at_589_nm_by_polarisation": {"across c": 2.21, "along c": 2.91}, "birefringence_at_long_wavelengths": 0.102, "birefringence_at_589_nm": 0.699, "abbe_number": null, "onset_of_direct_absorption_at_1_per_μm_eV": 1.48, "onset_above_band_gap_eV": 0.02, "onset_of_direct_absorption_at_10_per_μm_eV": 1.51, "direct_absorption_at_589_nm_per_μm": 1.0, "efficiency_of_an_ideal_solar_cell_0.5_μm_thick_by_direct_absorption_percent": 30.6}, "structure": {"cell": {"a": 10.658, "c": 21.831}, "sites": [["Re", "18h", 0.076, 0.924, 0.2756], ["Br", "18h", 0.1068, 0.8932, 0.1682], ["Br", "18h", 0.1062, 0.8938, 0.3885], ["Br", "18h", 0.1594, 0.8406, 0.7221]], "relaxed_in": "r²SCAN+rVV10", "starting_structure": "a calculated one from the Materials Cloud three-dimensional crystals database, as copied in the data set Massive Atomic Diversity"}, "ground_state": {"method": "r²SCAN+rVV10", "program": "our DFT code", "energy_above_hull_meV_per_atom": 0, "magnetic_order": "none"}, "notes_on_the_results": {"notes": ["Every transition is moved up by 0.46 eV, which makes the least direct gap 1.48 eV, as in HSE06. The band gap in HSE06 is 1.46 eV, and without phonons nothing is absorbed between the two.", "The transition across r²SCAN+rVV10's least direct gap, at the zone-boundary point k = (0, 0.5, 1), is weak: its Kane energy 2|p|²/m is 0.09 eV, as a mean over polarisations (0.14 across c and 0.00 along c). That is summed over the 2 transitions within about 0.03 eV of the lowest. The first transition at that point whose mean Kane energy is 1 eV or more lies 1.26 eV higher. But absorption is strong just above that gap, so the transition across the least direct gap doesn't describe the edge.", "Some polarisation reaches 1 per μm at 1.48 eV, and at 2.00 eV all of them do, a spread of 0.52 eV. By axis, it is first reached at 1.48 eV across c and 2.00 eV along c. In between, the strongest absorption falls back to 1.4 per μm, at 1.82 eV.", "Up to 8 eV, the mean ε₂, smoothed, has 7 peaks, of which the lowest in energy and the most prominent are 2.2 at 1.6 eV, 7.0 at 2.8 eV, 5.6 at 4.4 eV and 6.3 at 5.9 eV.", "Light of 589 nm lies above the direct gap, so the index there is the real part of a complex one, which we haven't tested and which can change fast with the wavelength. The mean index rises by 0.0860 from 656 to 486 nm, for an Abbe number of 17.7, which doesn't count, since the crystal absorbs at or near those wavelengths.", "Sunlight (AM1.5G) offers 30.5 mA/cm² above the band gap of 1.46 eV, of which a film 500 nm thick on a mirror, with no reflection at its front, absorbs 28.7. With only the radiative loss of a perfect absorber with that gap, a film's efficiency would be 30.6%.", "The remaining notes are on the crystal's structure and ground state.", "An estimate puts this formula's other structure higher. It rests on a stored DFT result in VASP's r²SCAN+rVV10, shifted by a fit to the scale of our DFT code's r²SCAN+rVV10. Only the shift depends on a structure that a learned potential relaxed.", "At its size, the gap in r²SCAN+rVV10 is typically 20 to 40% too narrow, by our tests, and can be under half the real one."]}, "run_times": {"this_property": ["Our DFT code, HSE06 single point with band energies (24 atoms, 3×3×3 k-mesh, bands at 3 k-points): 46 s on 32 vCPUs (AMD EPYC).", "Our DFT code, r²SCAN+rVV10 single point with independent-particle optics, 2 runs (24 atoms, 3×3×3 k-mesh): 54 s (1 k-point for the optics, 68 empty bands) and 11 min (155 empty bands) on 4 vCPUs (AMD EPYC).", "Together these used 72 vCPU-minutes."]}}